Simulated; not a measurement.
{"formula": "Rh3Cu5", "space_group": "Cmmm", "property": "Bader charges", "method": {"name": "r²SCAN, with Bader's analysis of the density", "program": "our DFT code", "known_error": "In our tests on over 100 crystals, our DFT code's and VASP's mean charges of an element differed by 0.01 e in the median, and by about 0.3 e at most, in perchlorates, where our DFT code's match a calculation with all the electrons."}, "notes": ["Sites are numbered by element in the order of the structure's list, and are given only where an element's atoms differ by 0.05 e or more.", "A Bader charge is not an oxidation state: in a salt it's usually smaller, and in an alloy it also counts how the atoms share the space.", "Our own script averages the atoms' charges, and gives any maximum of the density on a bond between two like atoms of a non-metal or metalloid to those atoms.", "Electrons between the atoms, as in an electride, count as an atom's unless the density has a maximum there.", "The remaining notes are on the crystal's structure and ground state.", "r²SCAN can give a metal moments that are too large, or that the real one lacks, and can choose the wrong order."], "caution": "The crystal's structure or ground state is in some doubt; see the notes after the results.", "structure": {"cell": {"a": 7.322, "b": 7.418, "c": 3.69}, "sites": [["Rh", "2a", 0, 0, 0], ["Rh", "4j", 0, 0.25, 0.5], ["Cu", "2b", 0.5, 0, 0], ["Cu", "4e", 0.25, 0.25, 0], ["Cu", "4h", 0.2565, 0, 0.5]], "relaxed_in": "r²SCAN", "starting_structure": "a calculated one from the Alexandria database"}, "values": {"mean_charges_e": {"Rh": -0.25, "Cu": 0.15}, "charges_of_unlike_sites_e": {"Rh1": -0.17, "Rh2": -0.29}, "mean_basin_volumes_Å3": {"Rh": 15.1, "Cu": 11.0}}, "ground_state": {"method": "r²SCAN", "program": "our DFT code", "energy_above_hull_meV_per_atom": 81, "magnetic_order": "ferromagnetic"}, "repeats": [{"of": "Bader's analysis", "report": ["The program critic2 divided VASP's r²SCAN density of our DFT code's structure among the atoms by Bader's method.", "Bader charges, in e, as each element's mean: Rh −0.24 and Cu +0.14.", "Where an element's atoms differ, their charges by site are: Rh1 −0.16 and Rh2 −0.28."]}], "notes_on_the_results": {"notes": ["The remaining notes are on the crystal's structure and ground state.", "Another structure of this formula, one from Alexandria in space group R-3m, lies 29 meV per atom below the crystal.", "The ground state leaves out spin–orbit coupling, which is strong on Rh, and can change or remove the moments, and with them the order and any gap."]}, "run_times": {"this_property": ["Our DFT code, r²SCAN single point with Bader charges (8 atoms, 896 k-points, spin-polarised): 41 s on 16 vCPUs (Intel Xeon)."]}}